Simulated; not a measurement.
{"step": "Pt(CH3)2(CO)2* + H* → Pt(CH3)(CO)2* + CH4*", "covered_by": "H*, 4 in the cell, or 2.5 a nm²", "face": "PtSi(011)", "about": "Part of a network of reactions for the thermal atomic layer deposition of PtSi on itself. The slab was cut from the crystal at rev-vdW-DF2's lattice (a = 5.657, b = 3.626, c = 5.967 Å), and is 8.2 Å thick, with its lowest 50% of atoms held and Si outermost. In rev-vdW-DF2 it had the lowest surface energy of 37 endings of 9 low-index faces that aren't polar, each in its smallest cell, at chemical potentials midway between those of the film's equilibria with its two neighbouring solids. In rev-vdW-DF2's tests of this slab with Cl, CO and an adatom, a finer k-mesh than the energies' moved an energy of adsorption by up to 0.02 eV (1.4%), and more held layers by 0.11 eV (9.7%), where the percentages are of those energies' mean size.", "method": "Plane-wave PAW DFT in our DFT code. rev-vdW-DF2 made the structures and vibrations, from starts that learned potentials proposed, and r²SCAN+rVV10, optB88-vdW and RPBE are single points on those structures. optB88-vdW is close kin to rev-vdW-DF2, so their agreement shows little. RPBE has no dispersion, so it binds large fragments too weakly, to the slab and to each other. A star marks what is adsorbed. Energies are electronic, with no zero-point energy unless they say so. PET-MAD ran with D3 dispersion. The slab is Pt48Si48, with its lowest 48 atoms held, in a cell of 1.58 nm² by 25 Å, with a dipole correction. Its k-mesh is 2×2 shifted for structures and 2×2 shifted for energies, which are extrapolated from a Gaussian smearing of 0.2 eV. Each energy had a search for lower electronic states. rev-vdW-DF2's also tested for a magnet, and the other methods have spin only where it found one. In a bond or a structure the slab's atoms are marked (s) and the layer's (l), and z is from the slab's highest atom under the layer alone. Atoms count as bonded within 1.22 times the sum of their covalent radii plus 0.1 Å, and hollows of different stacking aren't told apart. Wavenumbers are with the slab held still, so by the reduced mass the stretch of a bond to one of its atoms is too low, by up to about half where that atom is much the lighter. The layer is held still too, so the stretch of a heavy atom's bond to one of its light atoms can be several times too low. The layer's copies are spectators, and whatever the equation names is added to them. Every structure has that same count, which stay whole on the slab but are arranged anew, and its energy is taken against the layer alone, as its own search arranged it, which needn't be the lowest way. What is added can squeeze the spectators into the rest of a small cell, which can cost more than on a wide face at this coverage. Only a metal atom that is added, bare or in a complex, may bond to spectators, and not if one of its ligands is their like. Any other bond to one counts as another species, and so as another step. Whether such a layer would form, or last at a process's temperature, isn't tested here. Each reactant and product is at its lowest found, in a cell of its own with the whole layer. But Pt(CH3)2(CO)2* was sought by landing the free molecule, so a lower form may lie behind a barrier. A path may pass through such a form, and the values still count from the given one.", "the_layer_alone_in_rev-vdW-DF2": {"copies_by_their_bonds": {"H to 1 Si": 4}}, "search": "The learned potential PET-MAD began 18 scans and 40 guesses with the bonds half made, tried tops in 64 further arrangements of the spectators, and refined the lowest. DFT tried 3 of its lowest paths, and a lower one may exist. Moves between sites, of the spectators too, are taken to be faster than the step.", "known_errors": ["Against 15 barriers of small molecules on Ru, Rh, Ir and NiAl, derived from measurements (three are those of functionals that match molecular beams, one of them RPBE), the mean absolute error was 0.41 eV (46% of the mean size) in rev-vdW-DF2, 0.50 (55%) in r²SCAN+rVV10, 0.35 (39%) in optB88-vdW and 0.16 (18%) in RPBE. On average rev-vdW-DF2 put the 7 from the gas 0.56 eV (77%) too low, the 5 splittings on the surface 0.29 eV (31%) too low and the 3 recombinations 0.28 eV (22%) too high. In rev-vdW-DF2, 29 differences between them of over 0.2 eV (0.87 on average) were 58% off, and 86% had the right sign. So rev-vdW-DF2 missed our pass mark (0.2 eV and 25%, with differences under 50% off and 85% right in sign). RPBE met it. Trends between faces are barely tested. No measured case had a halogen, a precursor or a large ligand, or was on Mo or a silicide.", "In all 26 whole reactions that were checked against tabulated enthalpies (of metal halides, carbonyls and RuO₄), all four methods put the way from the gaseous precursor to the film too far uphill, by a mean 1.6 to 1.9 eV a molecule (47% to 57% of the mean size). Their spread doesn't show this error, and how it's shared among the steps is unknown.", "That check is of clean faces. Among spectators only two values were checked, water's binding among O on Ru and CO's barrier to burning among O on Rh (with 0.44 of a layer, against the measured 0.5), and the mean absolute error was 0.18 eV (20% of the mean size) in rev-vdW-DF2, 0.33 (37%) in r²SCAN+rVV10, 0.18 (21%) in optB88-vdW and 0.27 (30%) in RPBE. These are too few for a pass.", "A lower arrangement may exist. A fragment that is no step's reactant has seldom had such a start.", "Of 161 random states and tops on covered faces, a search twice as long from another seed found one lower by over 0.1 eV for 29 (18%), by 1.12 eV at most, and only a higher one for 25. It found one for 1 of the 2 that had none.", "In 14 random cases with no spin in the narrower cells, VASP's r²SCAN+rVV10 gave the saddles' heights over their two ends within 0.008 eV of this program's on average (1.0% of their mean size), and 0.04 eV at worst."], "outcome": "The top is a saddle that was converged on DFT's forces, with a negative curvature along its mode. DFT relaxations from its two sides gave the structures before and after it. Those could stop at 0.05 eV/Å, so either may be a shelf and no true minimum.", "top_above_the_reactants_eV": {"covered": {"rev-vdW-DF2": 1.12, "r²SCAN+rVV10": 1.23, "optB88-vdW": 1.23, "RPBE": 1.31, "range": "0.19 eV, 16% of their mean size (0.11 eV without RPBE)"}, "clean": {"rev-vdW-DF2": 1.11, "r²SCAN+rVV10": 1.23, "optB88-vdW": 1.22, "RPBE": 1.26}}, "rise_of_the_top_from_the_clean_face_eV": {"rev-vdW-DF2": 0.04, "r²SCAN+rVV10": 0.05, "optB88-vdW": 0.03, "RPBE": 0.06, "range": "0.03 eV, of values near zero (0.02 eV without RPBE)", "signs": "too near zero to tell"}, "rates": {"about": "By transition-state theory, at kT/h over the highest in free energy of the top and the two sides, with no tunnelling, diffusion or count of equivalent paths. Where two fragments meet, a constant is per site, and is to be multiplied by both coverages. The adsorbate's atoms vibrate harmonically on a rigid slab, with imaginary modes and those under 50 cm⁻¹ raised to that, which understates the entropy of what is loosely bound. They leave out the layer's own vibrations and the entropy of its arrangements. The products apart have no energy here, so no rise to them is counted.", "°C": [200, 300, 400], "forward": {"rev-vdW-DF2_zero_point_change_to_the_top_eV": -0.04, "rev-vdW-DF2_prefactor_over_the_top_at_300_°C_per_s": "8.2e+12", "log10_rate_constant_per_s": {"rev-vdW-DF2": [1.4, 3.5, 4.9], "r²SCAN+rVV10": [0.3, 2.5, 4.1], "optB88-vdW": [0.2, 2.5, 4.1], "RPBE": [-0.6, 1.8, 3.5], "range": [2.0, 1.7, 1.4], "range_without_RPBE": [1.2, 1.0, 0.8]}}}, "in_rev-vdW-DF2": {"apart": {"Pt(CH3)2(CO)2*": "Pt to 1 Si; C to 1 Si", "H*": "H to 1 Si"}, "along_the_path": {"before": {"eV_against_the_top_on_the_structures_mesh": -0.41, "parting_Pt1–C6_Å": 2.18, "forming_C6–H14_Å": 2.44, "bonded": "Pt to 1 Pt and 1 Si; C to 1 Si; H to 1 Pt"}, "top": {"eV_against_the_top_on_the_structures_mesh": 0.0, "parting_Pt1–C6_Å": 2.31, "forming_C6–H14_Å": 1.57, "bonded": "Pt to 1 Pt and 1 Si; C to 1 Si"}, "after": {"eV_against_the_top_on_the_structures_mesh": -1.06, "parting_Pt1–C6_Å": 3.71, "forming_C6–H14_Å": 1.1, "bonded": "Pt to 1 Pt and 1 Si; C to 1 Si"}}, "at_the_top": {"bonds_to_the_slab_Å": {"Pt1–Si(s)": [2.41], "Pt1–Pt(s)": [2.93], "C12–Si(s)": [2.01]}, "own_bonds_Å": {"Pt1–C2": 2.17, "Pt1–C6": 2.31, "Pt1–C10": 1.9, "C10–O11": 1.15, "Pt1–C12": 2.19, "C12–O13": 1.19, "Pt1–H14": 1.72}, "bader_charge_e": -0.71, "bader_charges_e": {"Pt1": 0.17, "C2": -0.15, "C6": -0.16, "C10": 1.03, "O11": -1.09, "C12": 0.44, "O13": -1.07}, "work_function_eV": {"the_layer_alone": 4.96, "with_it": 4.94}, "wavenumbers_cm-1": "961i 35 41 48 64 71 99 105 113 125 141 167 184 214 309 398 422 432 444 452 462 541 623 781 792 825 925 1150 1170 1391 1403 1404 1414 1715 1735 2039 2943 2957 3044 3055 3059 3064", "to_the_nearest_spectators_Å": ["H3–H(l) 2.76", "H5–H(l) 3.35", "H7–H(l) 3.37"], "structure_Å": "Pt1 0.00 0.00 1.94; C2 -0.86 1.98 2.22; H3 -1.76 2.00 1.59; H4 -1.13 2.09 3.28; H5 -0.17 2.77 1.92; C6 -2.05 -0.82 2.64; H7 -2.29 -1.84 2.32; H8 -2.88 -0.13 2.45; H9 -1.78 -0.80 3.70; C10 1.25 0.44 3.30; O11 2.05 0.76 4.06; C12 0.57 -2.11 1.86; O13 1.00 -2.76 2.76; H14 -1.46 -0.52 1.20; Pt(s) -0.72 -0.51 -0.85; Si(s) 1.31 0.65 0.03; Si(s) 0.16 -2.66 -0.03; H(l) -3.85 3.79 1.42; H(l) -0.81 6.03 1.44; H(l) -2.73 -5.06 1.42"}}, "doubts": ["Some of these results are doubtful; see the notes after them."], "notes_on_the_results": {"doubts": ["On PET-MAD 6 of 56 starts of Pt(CH3)2(CO)2* broke up, so it may split where it reaches the slab, as most of those starts put it in a ready hole in the layer. Its state is only the lowest that stayed whole.", "On PET-MAD 23 of 112 starts of Pt(CH3)2(CO)2* on the clean face broke up, so it may split as it lands. Its state is only the lowest that stayed whole."]}, "run_times": ["a search for a fragment's layers with the learned potential PET-MAD (133 atoms): 5,691 s on 16 vCPUs (AMD EPYC).", "anneals by molecular dynamics, and relaxations with a learned potential, and not DFT (100 atoms): 104 s on one shared H100.", "relaxations with a learned potential, and not DFT (100 atoms): 1 s on one shared H100.", "rev-vdW-DF2 relaxation of a slab in our DFT code, 4 runs (100 atoms): 81 to 150 s each on 16 vCPUs (AMD EPYC).", "rev-vdW-DF2 single point on a slab in our DFT code, with a search for lower electronic states, 4 runs (100 to 114 atoms): 39 to 728 s each on 16 vCPUs (AMD EPYC, Intel Xeon).", "a search for a fragment's poses with the learned potential PET-MAD (109 atoms): 2,418 s on 16 vCPUs (Intel Xeon).", "a search for a step's saddles with the learned potential PET-MAD, 2 runs (110 to 114 atoms): 1,537 to 1,698 s each on 16 vCPUs (AMD EPYC).", "a search for a fragment's poses among spectators with the learned potential PET-MAD (113 atoms): 786 s on 16 vCPUs (Intel Xeon).", "rev-vdW-DF2 search for a saddle and its ends in our DFT code, with the learned potential PET-MAD choosing the steps (114 atoms): 1,679 s on 16 vCPUs (AMD EPYC).", "r²SCAN+rVV10 single point on a slab in our DFT code, with a search for lower electronic states, 2 runs (100 to 114 atoms): 139 to 533 s each on 16 vCPUs (AMD EPYC, Intel Xeon).", "optB88-vdW single point on a slab in our DFT code, with a search for lower electronic states, 2 runs (100 to 114 atoms): 55 to 116 s each on 16 vCPUs (AMD EPYC, Intel Xeon).", "RPBE single point on a slab in our DFT code, with a search for lower electronic states, 2 runs (100 to 114 atoms): 44 to 139 s each on 16 vCPUs (Intel Xeon).", "rev-vdW-DF2 force constants of an adsorbate by finite differences in our DFT code, 3 runs (114 atoms): 582 to 981 s each on 16 vCPUs (AMD EPYC, Intel Xeon)."]}